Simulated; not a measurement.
{"formula": "Ni2Mn3W(PO4)6", "space_group": "P1", "property": "refractive index and optical absorption", "method": {"name": "r²SCAN+U by independent particles, moved to HSE06's gap, without excitons, local fields, phonons or spin–orbit coupling", "program": "dft", "known_error": "We have no test on magnets, and in our tests on 54 other crystals with direct gaps over 1.2 eV, it missed the refractive index measured below the gap by 3% on average."}, "notes": ["HSE06 can hold up moments and open a false gap in a compound that is really a metal, as many with one d electron or a mixed valence are.", "The onsets share the error of HSE06's gap. In our tests on 44 magnetic insulators of 3d metals, HSE06 missed the measured gap, mostly an edge of absorption, by 0.7 eV on average, and was usually too wide.", "Coordinates of k are in the reciprocal axes of the conventional cell.", "The remaining notes are on the crystal's structure and ground state.", "In our tests on oxides, the gap in r²SCAN with a U missed measured ones by 0.5 eV on average, and was about as often too wide as too narrow.", "r²SCAN+U can choose the wrong magnetic order, or give one to a crystal that really has none.", "With a U, an order of the d orbitals can distort a crystal far more than it really does."], "caution": "Some of these results are doubtful; see the notes after them.", "values": {"refractive_index_at_long_wavelengths": 1.91, "electronic_permittivity": 3.66, "refractive_index_at_589_nm": 1.97, "refractive_index_at_589_nm_by_polarisation": {"at 33° from b": 1.92, "at 24° from a": 1.99, "at 42° from c": 2.0}, "birefringence_at_long_wavelengths": 0.057, "birefringence_at_589_nm": 0.081, "abbe_number": null, "onset_of_direct_absorption_at_1_per_μm_eV": 1.53, "onset_above_band_gap_eV": 0.05, "onset_of_direct_absorption_at_10_per_μm_eV": 2.47, "direct_absorption_at_589_nm_per_μm": 0.87, "efficiency_of_an_ideal_solar_cell_0.5_μm_thick_by_direct_absorption_percent": 25.9}, "structure": {"cell": {"a": 8.397, "b": 8.408, "c": 8.567, "alpha": 61.15, "beta": 61.31, "gamma": 61.51}, "sites": [["Ni", "1a", 0, 0, 0], ["Ni", "1a", 0.4965, 0.509, 0.5091], ["Mn", "1a", 0.1368, 0.1466, 0.1424], ["Mn", "1a", 0.6486, 0.644, 0.6436], ["Mn", "1a", 0.856, 0.8568, 0.855], ["W", "1a", 0.3558, 0.3542, 0.3562], ["P", "1a", 0.0473, 0.7578, 0.4511], ["P", "1a", 0.2498, 0.5464, 0.9512], ["P", "1a", 0.4508, 0.0374, 0.7523], ["P", "1a", 0.5387, 0.9504, 0.2456], ["P", "1a", 0.7571, 0.45, 0.0489], ["P", "1a", 0.9405, 0.2531, 0.5522], ["O", "1a", 0.0372, 0.8039, 0.6034], ["O", "1a", 0.0622, 0.9138, 0.2549], ["O", "1a", 0.1004, 0.7379, 0.9608], ["O", "1a", 0.1098, 0.338, 0.4751], ["O", "1a", 0.182, 0.3885, 0.9949], ["O", "1a", 0.2527, 0.5908, 0.4162], ["O", "1a", 0.2544, 0.0469, 0.9015], ["O", "1a", 0.3335, 0.4756, 0.1157], ["O", "1a", 0.3818, 0.0074, 0.1718], ["O", "1a", 0.4101, 0.5624, 0.759], ["O", "1a", 0.416, 0.2446, 0.5879], ["O", "1a", 0.4672, 0.1128, 0.3355], ["O", "1a", 0.5088, 0.8859, 0.6691], ["O", "1a", 0.5478, 0.7577, 0.4025], ["O", "1a", 0.5925, 0.4102, 0.2522], ["O", "1a", 0.6022, 0.028, 0.8029], ["O", "1a", 0.6842, 0.494, 0.8991], ["O", "1a", 0.7315, 0.9631, 0.1015], ["O", "1a", 0.7479, 0.4209, 0.5681], ["O", "1a", 0.8063, 0.6024, 0.0408], ["O", "1a", 0.8929, 0.6837, 0.4951], ["O", "1a", 0.9161, 0.2512, 0.0632], ["O", "1a", 0.9515, 0.1075, 0.7426], ["O", "1a", 0.9732, 0.188, 0.4025]], "relaxed_in": "r²SCAN+U (U = 2.4 eV on Ni, 1.7 eV on Mn and 3 eV on W)", "starting_structure": "a calculated one from the Materials Project"}, "ground_state": {"method": "r²SCAN+U", "program": "dft", "energy_above_hull_meV_per_atom": 73, "magnetic_order": "ferrimagnetic", "kind_of_order_is_decided_in_this_method": false}, "notes_on_the_results": {"notes": ["Every transition is moved up by 1.21 eV, which makes the least direct gap 1.51 eV, as in HSE06. The band gap in HSE06 is 1.48 eV, and without phonons nothing is absorbed between the two.", "The transition across r²SCAN+U's least direct gap, at a point near k = (0.57, 0.37, −0.05), is forbidden or nearly so: its Kane energy 2|p|²/m is under 0.01 eV. No transition at that point up to 3.0 eV higher has a mean Kane energy of 1 eV.", "Some polarisation reaches 1 per μm at 1.51 eV, and at 1.61 eV all of them do, a spread of 0.10 eV. The first polarisation lies at 18° from a and the last at 15° from c, 60° apart.", "Up to 9 eV, the mean ε₂, smoothed by 0.1 eV, has peaks of 0.61 at 1.7 eV, 1.5 at 2.5 eV, 2.3 at 5.0 eV and 1.9 at 6.7 eV.", "Light of 589 nm lies above the direct gap, so the index there is the real part of a complex one, which we haven't tested and which can change fast with the wavelength. The mean index rises by 0.0700 from 656 to 486 nm, for an Abbe number of 13.9, which doesn't count, since the crystal absorbs at or near those wavelengths.", "Sunlight (AM1.5G) offers 29.7 mA/cm² above the band gap of 1.48 eV, of which a film 500 nm thick on a mirror, with no reflection at its front, absorbs 23.9. With only the radiative loss of a perfect absorber with that gap, a film's efficiency would be 25.9%. That is as uncertain as the absorption near the edge.", "The shift exceeds the gap that it corrects, so the strength of the absorption near the edge is uncertain. Where that absorption is strong, the index is uncertain too, even at long wavelengths. In a magnet one shift for all transitions is crude, and those within an ion's own shell, which colour many such crystals, are missing. If p, d or f levels of W form a band edge, spin–orbit coupling mixes them, which can brighten a weak or forbidden transition, though not one that parity forbids, and can shrink the spread between polarisations.", "The remaining notes are on the crystal's structure and ground state.", "The crystal's relaxation began in space group R3 with 36 atoms in the primitive cell, and didn't keep that symmetry.", "The magnetic order is undecided, since the lowest states are too close to rank with confidence.", "The ground state's band edges weren't searched for again with spin–orbit coupling, so its gap with that may be too wide."]}, "run_times": {"this_property": ["HSE06 single point with band energies (36 atoms, 3×3×3 k-mesh, bands at 10 k-points, spin-polarised): 84 s on 32 vCPUs (AMD EPYC).", "r²SCAN+U single point with independent-particle optics (36 atoms, 144 k-points, 268 bands, k·p interpolation between the k-points, spin-polarised): 10 min on 16 vCPUs (AMD EPYC).", "r²SCAN+U single point with independent-particle optics (36 atoms, 144 k-points, 1 k-point for the optics, 71 empty bands, spin-polarised): 8.1 min on 16 vCPUs (AMD EPYC).", "Together these used 5.6 vCPU-hours."]}}